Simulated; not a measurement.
{"formula": "Ca3Fe2O6", "space_group": "I4/mmm", "property": "band gap", "method": {"name": "HSE06, without phonons or spin–orbit coupling", "program": "dft", "known_error": "In our tests on 44 magnetic insulators of 3d metals, HSE06 missed the measured gap, mostly an edge of absorption, by 0.7 eV on average, and was usually too wide."}, "notes": ["Whether the gap is direct is judged in the zone of the magnetic cell, which is twice as large as the crystal's primitive cell and folds its bands.", "Excitations within a partly filled d shell can absorb light far below this gap.", "The remaining notes are on the crystal's structure and ground state.", "r²SCAN+U can choose the wrong magnetic order, or give one to a crystal that really has none."], "values": {"band_gap_eV": 3.44, "gap_type": "indirect", "least_direct_gap_eV": 3.71, "sizes_of_the_largest_moments_within_atomic_spheres_μB": {"Fe": 3.77, "O": 0.19}}, "structure": {"cell": {"a": 3.819, "c": 18.809}, "sites": [["Ca", "2a", 0, 0, 0], ["Ca", "4e", 0, 0, 0.1806], ["Fe", "4e", 0, 0, 0.399], ["O", "4e", 0, 0, 0.2992], ["O", "8g", 0, 0.5, 0.0817]], "relaxed_in": "r²SCAN+U (U = 2.5 eV on Fe)", "starting_structure": "a calculated one from the Open Quantum Materials Database"}, "ground_state": {"method": "r²SCAN+U", "program": "dft", "energy_above_hull_meV_per_atom": 43, "band_gap_eV": 2.44, "magnetic_order": "antiferromagnetic"}, "run_times": {"this_property": ["HSE06 single point with band energies (22 atoms, 36 k-points, bands at 6 k-points, spin-polarised): 76 s on 16 vCPUs (AMD EPYC)."]}}